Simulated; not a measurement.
{"material": "amorphous SiO₂/largely crystalline HfO₂ with an oxide layer of 75% Pa and 25% Eu", "family": "dipole layers between amorphous silica and largely crystalline hafnia", "design": {"dopant": "Pa", "codopant": "Eu", "share": 25}, "added_cations_1e14_per_cm2": {"Eu": 1.81, "Pa": 5.44}, "method": "Learned potentials made this structure. NEP89 quenched the two films, and PET-MAD relaxed them, and then, with every mass set to 25 u, melted the middle of the stack at 5000 K, held it at 3200 K for 4.5 ps, cooled it to 1400 K in 9 ps and then to 100 K, and relaxed it. r²SCAN in VASP at 420 eV (PAW, Γ point, dipole correction) then relaxed it for up to 12 steps, towards 0.12 eV/Å. Atoms tagged 0 stayed where the potentials put them, and those tagged 2 moved as one body. A threshold shift is the vacuum step of a blank, which is the same stack with a layer of HfO₂, less this stack's. The learned potential is poor for open 4f shells, so it melted Y in place of Eu, and only the DFT relaxation tells the two apart. There Eu is trivalent, with its 4f electrons held in the core, so their levels are left out of the gap. Our DFT code has no PAW file of Eu, Gd or Yb with 4f in the core, so VASP calculated these cells. The undoped ones are our DFT code's.", "check_against_measurements": "This method missed its check: for six elements, differences between mean shifts were 0.32 V off, where 0.25 was allowed and predicting no change gives 0.44. That supports a large change's direction, and not its size. The other quantities are unchecked. No measured shift was compared for Eu. No measured shift was compared for Pa.", "limits": "There is no silicon channel, gate metal or fixed charge, and the layer was put at the interface by hand. The potentials have no explicit long-range electrostatics. PET-MAD's energies favour large dipoles more than r²SCAN's do, so it probably exaggerates differences between layers. The slab's free faces can set its gap. The melt's height is fixed by an assumed volume for each oxide, which the added thickness mostly repeats.", "note": "This is one small glass. Its step scatters from glass to glass by 0.6 to 1.2 V, depending on the layer, so only the mean of many is a prediction. A state's shares are of its weight inside VASP's PAW spheres, and another division would give other shares.", "zero_of_the_shifts": "The blank only adds HfO₂ to HfO₂, which should shift nothing, yet its vacuum step lies 0.26 ± 0.05 V from that of the stack with no layer, for an unknown cause. So the zero of these shifts is unsure by about that much, and those from the blank were mostly more negative than the measured ones.", "threshold_shift_of_all_cells_V": {"mean": -0.34, "standard_error": 0.055, "cells": 128, "mean_from_the_stack_with_no_layer": -0.075}, "r2SCAN": {"vacuum_step_hafnia_less_silica_eV": -1.132, "slab_gap_eV": 2.819, "highest_filled_state_shares": {"O": 0.95, "Si": 0.0, "Hf": 0.05, "Pa": 0.0, "Eu": 0.0}, "lowest_empty_state_shares": {"O": 0.01, "Si": 0.0, "Hf": 0.0, "Pa": 0.98, "Eu": 0.0}, "threshold_shift_V": -0.795, "largest_force_left_eV_per_angstrom": 0.116, "dopants": {"Eu": {"effective_coordination_number": 5.95, "oxygen_bond_angstrom": 2.315, "share_of_its_oxygens_on_Si": 0.23, "share_of_its_oxygens_on_Hf": 0.69}, "Pa": {"effective_coordination_number": 5.16, "oxygen_bond_angstrom": 2.162, "share_of_its_oxygens_on_Si": 0.5, "share_of_its_oxygens_on_Hf": 0.39}}, "Si_O_Si_bridges": 40, "oxygens_on_one_Si": 16, "O_O_bonds": 0}, "structure_from_the_learned_potentials": {"cell_angstrom": [10.5, 10.5, 30.0], "elements": "O O O O Si O O Si Si Si O O Si O O O O Si Si O O O O O Si Si O Si O O O O O Si Si Si O Si Si Si Si O O O O O O Si O O O O O O O O O O Si Si Si O O Si O O Si O O O Si O O O O O Hf O O Hf O O O O Hf O O O O O O O Hf O Hf O Hf O O Hf O O Hf Hf Hf Hf O Hf Hf O O Hf O O Hf O O O O O O Hf Hf O Hf O O O O O Hf Hf Hf O O Hf O Hf O O Hf O O O Pa O O Eu Pa O O Pa O O O O O O O Pa O O Pa O Pa Eu O O O O", "tags": "10110100000110001001000101100101011111111000110110010101111011101001000121111222212212211111221112221112111221121212212121112112121222221221122211111111111111111111111111", "positions_angstrom": [[2.983, 5.418, 12.09], [8.428, 9.501, 7.624], [1.091, 2.78, 9.887], [0.748, 4.015, 12.376], [6.46, 1.243, 6.147], [6.383, 1.96, 12.333], [7.334, 5.438, 5.864], [0.918, 10.482, 6.661], [5.293, 10.36, 8.392], [8.407, 6.592, 6.322], [3.147, 2.494, 6.23], [3.229, 7.72, 17.259], [5.342, 8.472, 13.016], [2.041, 4.934, 6.2], [6.105, 4.55, 8.114], [6.341, 0.931, 7.74], [5.387, 10.321, 10.01], [0.314, 2.493, 8.474], [7.405, 8.448, 8.319], [1.67, 9.002, 10.477], [0.814, 1.424, 7.384], [8.409, 8.034, 5.492], [5.873, 8.886, 7.93], [4.759, 5.464, 10.096], [0.693, 5.272, 7.068], [6.772, 9.832, 10.754], [3.394, 9.92, 15.782], [3.574, 0.929, 6.275], [9.287, 2.164, 8.867], [5.134, 2.915, 10.185], [3.861, 0.274, 7.751], [10.316, 9.026, 12.297], [2.281, 0.068, 5.763], [0.443, 9.228, 9.394], [8.634, 4.772, 15.335], [0.112, 3.574, 10.977], [5.828, 7.819, 14.426], [0.27, 6.357, 9.721], [9.15, 1.265, 10.222], [9.808, 9.631, 13.715], [1.159, 8.227, 11.83], [7.872, 6.982, 7.815], [10.147, 10.115, 5.713], [5.003, 0.852, 5.477], [6.55, 9.335, 12.273], [10.068, 7.825, 9.43], [0.218, 3.897, 7.733], [5.135, 2.841, 11.833], [7.771, 0.584, 10.619], [9.927, 5.966, 6.297], [1.153, 6.205, 8.296], [0.938, 0.76, 17.059], [7.592, 0.254, 5.487], [7.86, 3.624, 14.471], [3.555, 4.084, 8.241], [5.32, 4.431, 12.433], [0.852, 6.712, 11.225], [1.337, 6.979, 15.668], [7.826, 2.823, 17.456], [6.264, 4.364, 6.482], [4.493, 5.694, 11.666], [10.189, 0.044, 9.935], [10.075, 4.927, 10.141], [4.898, 4.13, 9.154], [9.496, 2.414, 11.341], [6.743, 2.852, 6.032], [3.355, 4.049, 6.615], [3.336, 5.498, 14.74], [0.94, 9.397, 7.865], [4.732, 4.597, 5.927], [8.635, 9.6, 6.014], [7.419, 8.589, 9.928], [4.623, 9.567, 22.708], [0.726, 9.2, 18.439], [0.582, 9.808, 14.694], [3.361, 7.66, 20.708], [4.649, 4.28, 18.998], [7.392, 0.82, 24.467], [2.094, 9.565, 22.501], [0.852, 2.567, 24.09], [7.392, 7.823, 24.479], [9.078, 7.955, 17.019], [7.392, 4.316, 24.473], [4.949, 4.321, 24.516], [10.2, 0.705, 18.653], [4.949, 7.815, 24.518], [4.628, 2.569, 22.702], [3.85, 9.697, 18.78], [0.721, 7.716, 20.563], [3.314, 4.285, 20.845], [0.74, 4.33, 20.631], [2.245, 2.094, 14.921], [6.097, 2.568, 24.096], [9.871, 9.566, 22.71], [2.041, 2.552, 20.391], [8.554, 6.026, 18.99], [7.229, 2.514, 20.363], [4.95, 0.82, 24.518], [7.343, 6.076, 22.518], [6.096, 9.567, 24.099], [4.05, 1.619, 16.741], [8.517, 7.817, 20.825], [7.346, 9.663, 20.394], [0.847, 6.068, 24.092], [9.93, 4.386, 19.133], [9.788, 7.742, 19.113], [0.719, 0.822, 20.275], [3.509, 7.817, 22.987], [6.092, 6.068, 24.099], [8.554, 4.184, 20.747], [8.391, 0.892, 20.973], [8.756, 7.819, 23.001], [6.063, 8.05, 20.309], [7.342, 9.569, 22.514], [1.873, 6.051, 20.391], [4.626, 6.069, 22.699], [10.204, 4.321, 24.52], [4.443, 4.65, 16.901], [2.145, 7.82, 24.465], [7.798, 1.563, 16.487], [9.872, 6.071, 22.706], [7.106, 6.108, 20.361], [4.497, 7.656, 18.966], [3.236, 0.971, 20.921], [3.512, 4.318, 22.984], [0.666, 2.739, 18.623], [6.276, 0.722, 19.521], [2.099, 2.57, 22.501], [3.222, 5.824, 18.838], [2.146, 4.314, 24.458], [2.095, 2.432, 16.997], [3.514, 0.818, 22.984], [8.76, 4.32, 22.999], [10.205, 0.819, 24.519], [9.875, 2.571, 22.706], [0.851, 9.565, 24.091], [6.175, 10.376, 15.376], [8.762, 0.819, 22.996], [2.145, 0.815, 24.455], [6.017, 4.176, 20.553], [2.696, 5.756, 16.728], [2.096, 6.074, 22.505], [10.203, 7.816, 24.523], [7.348, 2.573, 22.512], [3.67, 0.926, 14.199], [4.222, 9.635, 13.164], [1.484, 4.227, 16.534], [2.129, 9.597, 20.308], [1.469, 5.63, 13.582], [5.992, 8.63, 17.587], [6.434, 3.162, 18.209], [5.201, 0.142, 17.436], [9.945, 5.34, 14.643], [8.712, 2.387, 18.796], [1.96, 7.803, 13.145], [5.762, 6.048, 18.838], [0.567, 6.031, 18.651], [3.232, 2.786, 18.74], [8.717, 8.604, 14.328], [1.593, 8.948, 16.35], [7.373, 5.821, 15.567], [5.399, 2.498, 14.727], [7.425, 8.072, 15.886], [4.989, 7.167, 12.095], [7.276, 1.528, 14.251], [5.393, 4.681, 14.939], [3.783, 2.194, 12.417], [8.777, 4.058, 16.885], [8.768, 9.695, 18.971], [9.039, 0.555, 13.59]]}, "structure_after_r2SCAN": {"cell_angstrom": [10.5, 10.5, 30.0], "elements": "O O O O Si O O Si Si Si O O Si O O O O Si Si O O O O O Si Si O Si O O O O O Si Si Si O Si Si Si Si O O O O O O Si O O O O O O O O O O Si Si Si O O Si O O Si O O O Si O O O O O Hf O O Hf O O O O Hf O O O O O O O Hf O Hf O Hf O O Hf O O Hf Hf Hf Hf O Hf Hf O O Hf O O Hf O O O O O O Hf Hf O Hf O O O O O Hf Hf Hf O O Hf O Hf O O Hf O O O Pa O O Eu Pa O O Pa O O O O O O O Pa O O Pa O Pa Eu O O O O", "tags": "10110100000110001001000101100101011111111000110110010101111011101001000121111222212212211111221112221112111221121212212121112112121222221221122211111111111111111111111111", "positions_angstrom": [[3.15, 5.346, 12.143], [8.428, 9.501, 7.624], [1.103, 2.808, 9.882], [0.814, 4.106, 12.368], [6.46, 1.243, 6.147], [6.662, 2.03, 12.306], [7.334, 5.438, 5.864], [0.918, 10.482, 6.661], [5.293, 10.36, 8.392], [8.407, 6.592, 6.322], [3.147, 2.494, 6.23], [3.511, 7.79, 17.292], [5.504, 8.432, 13.063], [2.041, 4.934, 6.2], [6.105, 4.55, 8.114], [6.341, 0.931, 7.74], [5.43, 10.325, 10.017], [0.314, 2.493, 8.474], [7.405, 8.448, 8.319], [1.766, 9.005, 10.449], [0.814, 1.424, 7.384], [8.409, 8.034, 5.492], [5.873, 8.886, 7.93], [4.784, 5.474, 10.085], [0.693, 5.272, 7.068], [6.821, 9.821, 10.744], [3.64, 10.015, 15.867], [3.574, 0.929, 6.275], [9.287, 2.164, 8.867], [5.216, 2.923, 10.178], [3.861, 0.274, 7.751], [10.502, 9.019, 12.327], [2.281, 0.068, 5.763], [0.497, 9.245, 9.412], [8.912, 4.793, 15.386], [0.152, 3.617, 10.991], [6.105, 7.762, 14.431], [0.311, 6.367, 9.733], [9.201, 1.277, 10.236], [10.077, 9.723, 13.723], [1.312, 8.197, 11.799], [7.872, 6.982, 7.815], [10.147, 10.115, 5.713], [5.003, 0.852, 5.477], [6.648, 9.333, 12.274], [10.114, 7.847, 9.491], [0.218, 3.897, 7.733], [5.358, 2.834, 11.811], [7.843, 0.548, 10.609], [9.927, 5.966, 6.297], [1.153, 6.205, 8.296], [1.258, 0.805, 17.09], [7.592, 0.254, 5.487], [8.114, 3.658, 14.526], [3.555, 4.084, 8.241], [5.522, 4.431, 12.384], [1.002, 6.686, 11.197], [1.64, 7.013, 15.699], [8.147, 2.84, 17.476], [6.264, 4.364, 6.482], [4.638, 5.673, 11.668], [10.274, 0.076, 9.967], [10.078, 4.96, 10.161], [4.898, 4.13, 9.154], [9.543, 2.444, 11.345], [6.743, 2.852, 6.032], [3.355, 4.049, 6.615], [3.558, 5.529, 14.769], [0.94, 9.397, 7.865], [4.732, 4.597, 5.927], [8.635, 9.6, 6.014], [7.438, 8.562, 9.927], [5.08, 9.634, 22.694], [1.076, 9.244, 18.432], [0.866, 9.82, 14.692], [3.812, 7.707, 20.688], [5.04, 4.363, 19.011], [7.849, 0.888, 24.454], [2.551, 9.632, 22.488], [1.309, 2.634, 24.076], [7.848, 7.89, 24.466], [9.362, 7.987, 17.032], [7.848, 4.383, 24.46], [5.405, 4.388, 24.503], [10.564, 0.773, 18.712], [5.405, 7.882, 24.505], [5.084, 2.636, 22.689], [4.311, 9.785, 18.761], [1.122, 7.745, 20.549], [3.763, 4.35, 20.836], [1.186, 4.399, 20.612], [2.529, 2.11, 14.957], [6.554, 2.635, 24.083], [10.327, 9.634, 22.697], [2.467, 2.618, 20.398], [8.966, 6.066, 19.034], [7.654, 2.594, 20.399], [5.406, 0.887, 24.505], [7.8, 6.143, 22.505], [6.552, 9.634, 24.086], [4.381, 1.7, 16.717], [8.929, 7.893, 20.824], [7.766, 9.731, 20.411], [1.303, 6.135, 24.079], [10.363, 4.437, 19.14], [10.175, 7.786, 19.126], [1.136, 0.921, 20.291], [3.965, 7.885, 22.974], [6.548, 6.136, 24.086], [9.012, 4.183, 20.736], [8.824, 0.96, 20.96], [9.212, 7.886, 22.987], [6.491, 8.126, 20.251], [7.798, 9.636, 22.501], [2.3, 6.117, 20.398], [5.082, 6.137, 22.686], [10.661, 4.388, 24.507], [4.772, 4.751, 16.909], [2.602, 7.888, 24.452], [8.004, 1.587, 16.5], [10.328, 6.138, 22.693], [7.498, 6.192, 20.36], [4.908, 7.731, 18.932], [3.682, 1.069, 20.907], [3.968, 4.386, 22.971], [1.029, 2.79, 18.628], [6.697, 0.777, 19.53], [2.555, 2.637, 22.488], [3.627, 5.903, 18.842], [2.602, 4.382, 24.445], [2.426, 2.475, 16.999], [3.97, 0.885, 22.971], [9.216, 4.387, 22.986], [10.662, 0.886, 24.506], [10.331, 2.638, 22.693], [1.307, 9.632, 24.078], [6.378, 10.489, 15.31], [9.219, 0.886, 22.983], [2.602, 0.883, 24.442], [6.459, 4.277, 20.54], [2.992, 5.816, 16.778], [2.552, 6.141, 22.492], [10.659, 7.883, 24.51], [7.804, 2.641, 22.499], [3.992, 0.946, 14.263], [4.345, 9.542, 13.27], [1.814, 4.269, 16.552], [2.557, 9.66, 20.274], [1.704, 5.625, 13.637], [6.353, 8.76, 17.541], [6.764, 3.211, 18.227], [5.614, 0.31, 17.476], [10.21, 5.378, 14.692], [9.068, 2.397, 18.774], [2.135, 7.734, 13.091], [6.155, 6.124, 18.83], [0.977, 6.082, 18.63], [3.603, 2.89, 18.724], [8.913, 8.796, 14.384], [1.895, 8.99, 16.375], [7.691, 5.871, 15.63], [5.701, 2.526, 14.665], [7.71, 8.084, 15.9], [5.142, 7.132, 12.136], [7.548, 1.574, 14.221], [5.69, 4.765, 14.898], [4.06, 2.122, 12.45], [9.104, 4.062, 16.896], [9.176, 9.741, 18.996], [9.356, 0.67, 13.564]]}, "run_times": ["melt and quench of 2 cells with the learned potential PET-MAD, 64 runs (170 atoms): 2,748 to 5,863 s each on 4 vCPUs (AMD EPYC, Intel Xeon).", "r²SCAN relaxation in VASP, 128 runs (170 atoms): 1,240 to 6,112 s each on 16 vCPUs (AMD EPYC, Intel Xeon).", "HSE06 single point in VASP, 4 runs (170 atoms): 1,778 to 3,280 s each on 16 vCPUs (AMD EPYC)."]}